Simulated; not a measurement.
{"formula": "Mn3Ga4", "space_group": "C2/m", "property": "magnetic ground state among collinear orders", "method": {"name": "r²SCAN", "program": "dft", "known_error": "On metals of V to Ni other than oxides and halides in our tests, it told rightly whether a magnet has a net moment or is an antiferromagnet in 82 of 96, made strong magnets' net moments 14% too large on average, and gave moments to 13 of 22 that have no magnetic order. Its competing phases and elements may have used any of our builds. Put on one zero, their energies agreed within 0.13 meV per atom in nine of ten, but about one magnetic run in fifty ended in another state."}, "notes": ["The moments are spins alone, and a site's is that within a sphere whose radius is about 0.4 of its atom's shortest bond.", "A label such as Mn1 counts that element's sites, in the structure's order.", "Plain r²SCAN's moments in the antiferromagnetic metals that we tested were about right where the measured ones are large, but 1 to 2 μB too high where those are about 2 μB or less. Plain r²SCAN also gives moments, small or large, to many metals that have no magnetic order.", "r²SCAN's large moments on Mn made several metals' volumes over 5% too large in our tests."], "caution": "Some of these results are doubtful; see the notes after them.", "structure": {"cell": {"a": 8.048, "b": 3.969, "c": 7.489, "beta": 114.64}, "sites": [["Mn", "2a", 0, 0, 0], ["Mn", "4i", 0.2845, 0, 0.7534], ["Ga", "4i", 0.0847, 0, 0.3839], ["Ga", "4i", 0.364, 0, 0.1387]], "relaxed_in": "r²SCAN", "starting_structure": "a calculated one from the Alexandria database"}, "values": {"magnetic_order": "antiferromagnetic", "kind_of_order_is_decided_in_this_method": true, "net_moment_μB_per_formula_unit": 0.0, "site_moments_μB": {"Mn1": [3.39, -3.39], "Mn2": [3.47, -3.47], "Ga1": [0.07, -0.07]}, "list_of_orders": [{"order": "the ground state's order (spins opposed in none of the Mn1–Mn2 pairs at 2.77 Å, all at 3.49 Å and none of the Mn2–Mn2 pairs at 4.11 Å)", "energy_meV_per_magnetic_atom": -63}, {"order": "parallel spins", "energy_meV_per_magnetic_atom": 0}, {"order": "spins opposed in none of the Mn1–Mn2 pairs at 2.77 Å, all at 3.49 Å and all of the Mn2–Mn2 pairs at 4.11 Å", "energy_meV_per_magnetic_atom": 5.9}, {"order": "spins opposed in all of the Mn1–Mn2 pairs at 2.77 Å, none at 3.49 Å and all of the Mn2–Mn2 pairs at 4.11 Å", "energy_meV_per_magnetic_atom": 98}]}, "ground_state": {"method": "r²SCAN", "program": "dft", "energy_above_hull_meV_per_atom": 65}, "notes_on_the_results": {"notes": ["By their coarse meshes of k-points, the list's energies can be several meV off.", "The crystal's relaxation began in space group R-3m with 7 atoms in the primitive cell, and didn't keep that symmetry.", "Spins are parallel out to 2.77 Å, and opposed in all of the Mn1–Mn2 pairs at 3.49 Å and in none of the Mn2–Mn2 pairs at 3.87 Å.", "This is the lowest state found from 29 collinear starts. The list's distances and energies, per Mn, are from rougher runs with fewer k-points, on one structure close to the final one. With the two compared states relaxed and with the full k-points, this state lies 69 meV per Mn below parallel spins. The list leaves out further states, from +38 up.", "A start with parallel spins that is relaxed from this order's structure ends 40 meV per Mn above it. So the larger difference holds a change of structure, and isn't only a coupling of the spins."]}}